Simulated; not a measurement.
{"formula": "Ba2Zn2As2O", "space_group": "C2/m", "property": "phonon spectrum", "method": {"name": "harmonic phonons by finite displacements in r²SCAN", "program": "The DFT code for the forces and phonopy 4.13 for the interpolation, with our own scripts for the force constants and sums", "known_error": "In our tests of r²SCAN on insulators without moments, the highest optical frequency at Γ, without any longitudinal shift, was typically 1.3% from the measured one (91 crystals) and the entropy at 298 K 1.2% (62), with nine in ten within about 6 and 4%, but one soft polar mode was 30% too low."}, "notes": ["The force constants are from frozen waves at 6 distinct wavevectors, on a superlattice that is at least 8 Å across.", "The LO–TO splitting is from Born charges and ε∞ found by perturbation theory with r²SCAN.", "The optical frequencies at Γ are without the shift of the longitudinal modes.", "On a superlattice under 10 Å across the displacements may be off by 5% or more, since it has few of the long waves on which they rest.", "The sums over the modes are given whether or not the crystal survives to each temperature, and leave out anharmonicity and thermal expansion.", "An instability between the calculated wavevectors could be missed, as could a weak one to a uniform strain.", "The Debye temperature is that of a Debye spectrum with the same mean frequency, and can lie far from the usual one, which rests on the sound waves.", "The dispersion's lines are in the reciprocal axes of the conventional cell, and run from Γ up to the wave that doubles the primitive cell. A point with * is interpolated, which is least sure for the lowest branches, and can make a real mode imaginary. At ζ = 0 the longitudinal modes have their shift for that direction. On a superlattice under 10 Å across, a low mode with * can be off by half or more, as one was in our test of HfVGe.", "Wavevectors q are in the reciprocal axes of the conventional cell.", "The remaining notes are on the crystal's structure and ground state.", "The gap of an oxide of Zn, Cd, In or tetravalent Sn in r²SCAN is often half the real one."], "values": {"has_imaginary_modes": false, "highest_frequency_cm-1": 458, "optical_frequencies_at_gamma_cm-1": [58, 80, 83, 92, 96, 97, 116, 118, 131, 148, 155, 188, 197, 204, 208, 210, 246, 390], "highest_longitudinal_frequency_at_gamma_cm-1": 458, "frequencies_at_zone_boundary_cm-1": {"q = (0, 0, 1/2)": [39, 49, 59, 64, 72, 85, 86, 97, 102, 116, 123, 139, 139, 153, 186, 201, 208, 209, 210, 274, 395], "q = (1, 0, 1/2)": [50, 53, 56, 62, 83, 88, 89, 95, 104, 105, 112, 128, 148, 175, 189, 202, 203, 209, 212, 244, 438], "q = (1, 0, 0)": [54, 55, 63, 65, 80, 81, 86, 88, 103, 109, 117, 133, 145, 165, 186, 201, 206, 212, 215, 239, 423], "q = (1/2, 1/2, 0)": [55, 67, 73, 80, 90, 94, 101, 105, 107, 113, 132, 138, 140, 154, 195, 205, 207, 212, 218, 254, 384], "q = (1/2, 1/2, 1/2)": [62, 65, 76, 83, 84, 90, 103, 107, 108, 115, 121, 139, 140, 158, 200, 202, 207, 213, 218, 259, 383]}, "dispersion_cm-1": {"(ζ, 0, 0)": {"ζ = 0": [0, 0, 0, 58, 80, 87, 92, 96, 97, 118, 120, 148, 155, 155, 197, 197, 204, 208, 210, 248, 450], "ζ = 1/4*": [18, 19, 36, 58, 77, 88, 90, 96, 99, 115, 121, 147, 151, 156, 195, 198, 205, 207, 211, 248, 446], "ζ = 1/2*": [35, 37, 57, 68, 72, 86, 87, 94, 103, 110, 118, 146, 149, 154, 192, 200, 206, 209, 211, 245, 436], "ζ = 3/4*": [48, 52, 58, 67, 82, 84, 89, 89, 100, 110, 112, 140, 146, 160, 188, 201, 206, 212, 213, 241, 427], "ζ = 1": [54, 55, 63, 65, 80, 81, 86, 88, 103, 109, 117, 133, 145, 165, 186, 201, 206, 212, 215, 239, 423]}, "(0, ζ, 0)": {"ζ = 0": [0, 0, 0, 58, 80, 83, 96, 97, 107, 116, 118, 131, 148, 155, 188, 204, 208, 210, 246, 269, 390], "ζ = 1/4*": [40, 53, 73, 74, 85, 85, 97, 105, 109, 114, 119, 135, 144, 148, 185, 202, 212, 214, 231, 265, 387], "ζ = 1/2*": [55, 65, 69, 85, 91, 100, 101, 106, 107, 118, 125, 137, 142, 154, 198, 204, 207, 213, 215, 254, 384], "ζ = 3/4*": [51, 69, 70, 71, 81, 84, 97, 105, 110, 121, 122, 131, 143, 152, 186, 200, 211, 216, 223, 240, 398], "ζ = 1": [54, 55, 63, 65, 80, 81, 86, 88, 103, 109, 117, 133, 145, 165, 186, 201, 206, 212, 215, 239, 423]}, "(0, 0, ζ)": {"ζ = 0": [0, 0, 0, 58, 80, 92, 96, 97, 105, 118, 122, 143, 148, 155, 193, 197, 204, 208, 210, 284, 393], "ζ = 1/8*": [14, 16, 23, 59, 78, 91, 95, 97, 106, 117, 123, 141, 148, 155, 192, 198, 205, 206, 211, 282, 393], "ζ = 1/4*": [27, 31, 45, 59, 73, 88, 91, 97, 108, 116, 124, 138, 145, 154, 189, 201, 204, 207, 212, 279, 394], "ζ = 3/8*": [36, 43, 59, 63, 69, 86, 87, 97, 105, 116, 123, 138, 142, 153, 187, 201, 205, 209, 211, 275, 394], "ζ = 1/2": [39, 49, 59, 64, 72, 85, 86, 97, 102, 116, 123, 139, 139, 153, 186, 201, 208, 209, 210, 274, 395]}}, "density_of_states": {"bin_width_cm-1": 25, "percent_of_modes": [0, 3, 14, 15, 19, 12, 3, 7, 15, 3, 3, 0, 0, 0, 0, 3, 1, 0, 0]}, "mean_frequency_cm-1": 147, "mean_frequency_by_element_cm-1": {"Ba": 86, "Zn": 144, "As": 145, "O": 276}, "debye_temperature_of_the_mean_frequency_K": 281, "widest_gap_cm-1": 95, "branch_groups": [{"branches": 14, "range_cm-1": [0, 175], "kinetic_energy_percent": {"Ba": 42, "As": 29, "Zn": 27}}, {"branches": 6, "range_cm-1": [185, 288], "kinetic_energy_percent": {"Zn": 36, "As": 32, "O": 31}}, {"branches": 1, "range_cm-1": [383, 458], "kinetic_energy_percent": {"O": 95}}], "zero_point_energy_meV_per_atom": 27.2, "vibrational_free_energy_meV_per_atom": {"50 K": 26, "100 K": 21, "200 K": -2, "298 K": -36, "600 K": -183, "1000 K": -439}, "vibrational_entropy_J_per_K_mol_atoms": {"50 K": 5.1, "100 K": 14.6, "200 K": 28.6, "298 K": 37.8, "600 K": 54.8, "1000 K": 67.4}, "isochoric_heat_capacity_J_per_K_mol_atoms": {"50 K": 9.6, "100 K": 17.5, "200 K": 22.4, "298 K": 23.7, "600 K": 24.6, "1000 K": 24.8}, "isochoric_specific_heat_at_298_K_J_per_g_K": 0.29, "mean_on_site_force_constant_N_per_m": {"Ba": 67, "Zn": 92, "As": 105, "O": 80}, "rms_displacement_along_one_axis_at_298_K_Å": {"Ba": 0.104, "Zn": 0.101, "As": 0.093, "O": 0.109}, "rms_displacement_along_one_axis_at_0_K_Å": {"Ba": 0.04, "Zn": 0.047, "As": 0.043, "O": 0.067}, "rms_displacement_by_axis_at_298_K_Å": {"Ba": {"a": 0.097, "b": 0.105, "c": 0.102}, "Zn": {"a": 0.097, "b": 0.095, "c": 0.113}, "As": {"a": 0.093, "b": 0.088, "c": 0.096}, "O": {"a": 0.086, "b": 0.118, "c": 0.118}}}, "structure": {"cell": {"a": 12.228, "b": 4.127, "c": 7.495, "beta": 122.56}, "sites": [["Ba", "4i", 0.4558, 0, 0.7148], ["Zn", "4i", 0.1906, 0, 0.081], ["As", "4i", 0.1907, 0, 0.7293], ["O", "2a", 0, 0, 0]], "relaxed_in": "r²SCAN", "starting_structure": "a calculated one, made by putting other elements into a structure from the Materials Project or the Crystallography Open Database and relaxing it with the learned potential PET-OMat"}, "ground_state": {"method": "r²SCAN", "program": "dft", "energy_above_hull_meV_per_atom": 0, "magnetic_order": "none"}, "notes_on_the_results": {"notes": ["The zone's boundary is listed only where a wave doubles the cell. The softest mode there has 60% of its kinetic energy on Ba, 20% on Zn and 18% on As, and moves the atoms mostly along b. Ba moves furthest."]}, "run_times": {"this_property": ["r²SCAN single point, 17 runs (7 atoms, 192 k-points): 16 to 30 s each on 4 vCPUs (AMD EPYC), summing to 7.7 min.", "r²SCAN single point, 48 runs (14 atoms, 96 k-points): 13 to 29 s each on 16 vCPUs (AMD EPYC), summing to 16 min.", "r²SCAN DFPT permittivity and Born charges with their ground state (7 atoms, 144 k-points, 735-point k-mesh for the density and further k-points of its own for the field's response): 98 s on 16 vCPUs (AMD EPYC).", "phonopy, phonon spectrum and thermal properties from given force constants (7 atoms): 4 s on 4 vCPUs (AMD EPYC).", "phonopy, phonon density of states from given force constants (7 atoms): 3 s on 4 vCPUs (AMD EPYC).", "phonopy, phonon dispersion from given force constants (7 atoms): 2 s on 4 vCPUs (AMD EPYC).", "Together these used 5.2 vCPU-hours."]}}